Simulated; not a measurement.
{"formula": "Ca4Al6O12(SO4)", "space_group": "I-4", "property": "lattice thermal conductivity", "of": {"temperature_K": 300}, "method": {"name": "harmonic phonons by finite displacements in r²SCAN", "program": "Our DFT code for the forces and phonopy 4.13 for the interpolation, with our own scripts for the force constants and sums", "known_error": "In our tests of r²SCAN, 11 of 136 crystals with a measured structure had an imaginary mode, and in 7 crystals whose lowest mode was at 20i to 73i cm⁻¹, VASP's lay within 9 cm⁻¹ of it."}, "notes": ["Wavevectors q are in the reciprocal axes of the conventional cell.", "The remaining notes are on the crystal's structure and ground state.", "The gap in r²SCAN is typically 20 to 30% too narrow, by our tests."], "structure": {"cell": {"a": 9.232, "c": 9.31}, "sites": [["Ca", "8g", 0.2032, 0.2689, 0.0317], ["Al", "2a", 0, 0, 0], ["Al", "2b", 0, 0, 0.5], ["Al", "8g", 0.0131, 0.2489, 0.7458], ["S", "2c", 0, 0.5, 0.25], ["O", "8g", 0.0156, 0.3697, 0.1585], ["O", "8g", 0.0283, 0.841, 0.9057], ["O", "8g", 0.0701, 0.1474, 0.5978], ["O", "8g", 0.1477, 0.663, 0.7008]], "relaxed_in": "r²SCAN", "starting_structure": "a calculated one from the Alexandria database"}, "values": {"conductivity_W_per_m_K": null}, "ground_state": {"method": "r²SCAN", "program": "our DFT code", "energy_above_hull_meV_per_atom": 18, "magnetic_order": "none"}, "notes_on_the_results": {"notes": ["No conductivity was calculated, since the Boltzmann equation needs every phonon to be real.", "There are imaginary modes at 3 of the 4 wavevectors that were calculated. The lowest calculated mode is 29i cm⁻¹ at q = (1/2, 1/2, 0). It has 48% of its kinetic energy on O and 38% on Ca. O moves furthest. So the crystal would distort at 0 K, unless zero-point motion prevents it. Heat can make such a structure stable, which harmonic phonons can't show.", "The remaining notes are on the crystal's structure and ground state.", "Another structure of this formula, one from the Materials Project in space group Aem2, lies 8 meV per atom below the crystal."]}, "run_times": {"this_property": ["Our DFT code, r²SCAN single point (27 atoms, 32 k-points): 23 s on 4 vCPUs (AMD EPYC).", "Our DFT code, r²SCAN single point, 185 runs: from 6 s (27 atoms, 32 k-points) to 25 s (54 atoms, 16 k-points) on 16 vCPUs, summing to 51 min.", "Our DFT code, r²SCAN DFPT permittivity and Born charges with their ground state (27 atoms, 3×3×3 k-mesh, further k-points of its own for the field's response): 15 s on 16 vCPUs (AMD EPYC).", "phonopy, phonon spectrum and thermal properties from given force constants (27 atoms): 6 s on 4 vCPUs (AMD EPYC).", "phonopy, phonon density of states from given force constants (27 atoms): 3 s on 4 vCPUs (AMD EPYC).", "Together these used 14 vCPU-hours."]}}